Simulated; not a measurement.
{"formula": "Sr3Ge5", "space_group": "Cmcm", "property": "relaxed structure and formation energy", "method": {"name": "r²SCAN", "program": "dft", "known_error": "On alloys and other crystals with few anions or none in our tests, it missed measured formation enthalpies by 0.05 eV per atom and volumes by 1.5% on average. Its competing phases and elements may have used any of our builds. Put on one zero, their energies agreed within 0.13 meV per atom in nine of ten, but about one magnetic run in fifty ended in another state."}, "notes": ["A learned potential took the relaxation's first steps, and DFT finished it. No distortion of lower symmetry was looked for, except any that an order of spins or orbitals brings, so the crystal may be unstable against one.", "The hull is built from a list of measured and predicted phases of these elements, in the same method. Most of those were relaxed by a learned potential and then loosely by DFT, which in a few left the potential's cell as it was.", "The states at the Fermi level are averaged over about 0.1 eV.", "A label such as Sr1 counts that element's sites, in the structure's order.", "The formation energy is relative to fcc Sr (ferromagnetic in r²SCAN, unlike the real metal; the moments lower that metal by about 8 meV per Sr atom) and diamond Ge."], "values": {"formation_energy_eV_per_atom": -0.575, "energy_above_hull_meV_per_atom": 35, "cohesive_energy_eV_per_atom": 3.67, "band_gap_eV": 0.0, "states_at_fermi_level_per_eV_per_atom": 0.41, "unenhanced_sommerfeld_coefficient_mJ_per_K2_per_mol_of_atoms": 0.97, "density_g_per_cm3": 5.05, "volume_Å3_per_atom": 25.75, "magnetic_order": "none", "dimensions_of_bonding": 3, "is_polar": false, "nearest_neighbours_Å": {"Ge–Ge": 2.6, "Sr–Ge": 3.18}, "neighbours": {"Sr1": "9 Ge at 3.18 to 3.55 Å", "Sr2": "10 Ge at 3.23 to 3.46 Å", "Ge1": "4 Ge (2 at 2.60 and 2 at 2.69 Å) and 5 Sr (4 at 3.30 and 1 at 3.36 Å)", "Ge2": "3 Ge (2 at 2.63 and 1 at 2.69 Å) and 6 Sr at 3.18 to 3.44 Å", "Ge3": "3 Ge (1 at 2.60 and 2 at 2.63 Å) and 6 Sr at 3.23 to 3.55 Å"}, "lowest_mixture_of_other_formulas": [{"formula": "SrGe2", "space_group": "P-3m1", "share_of_atoms": 0.75, "formation_energy_eV_per_atom": -0.572, "structure_is_from": "the Materials Project"}, {"formula": "SrGe", "space_group": "Cmcm", "share_of_atoms": 0.25, "formation_energy_eV_per_atom": -0.721, "structure_is_from": "the Materials Project"}], "energy_above_that_mixture_meV_per_atom": 35}, "structure": {"cell": {"a": 9.997, "b": 8.202, "c": 10.049}, "sites": [["Sr", "4c", 0, 0.1578, 0.25], ["Sr", "8e", 0.2932, 0, 0], ["Ge", "4c", 0, 0.5672, 0.25], ["Ge", "8f", 0, 0.1954, 0.5648], ["Ge", "8g", 0.1856, 0.7893, 0.25]], "relaxed_in": "r²SCAN", "before_relaxation": {"source": "a guess, made by putting other elements into another crystal's structure, and relaxing or resizing it with learned potentials", "space_group": "Cmcm", "cell": {"a": 10.004, "b": 8.182, "c": 10.008}, "sites": [["Sr", "4c", 0, 0.1524, 0.25], ["Sr", "8e", 0.2935, 0, 0], ["Ge", "4c", 0, 0.5665, 0.25], ["Ge", "8f", 0, 0.1955, 0.5661], ["Ge", "8g", 0.1851, 0.7886, 0.25]]}}, "notes_on_the_results": {"notes": ["Another structure of this formula, one built by analogy with a form of Yb₃Ge₅, in space group P-62m, lies 17 meV per atom below the crystal. That structure has a formation energy of −0.592 eV per atom and 26.9 Å³ per atom, and is listed with 8 atoms in its primitive cell. On its own mesh of k-points, that structure's gap is zero in r²SCAN.", "The relaxed crystal is itself among the listed phases, one built by analogy with a form of Eu₃Ge₅.", "No moments survive from a start with parallel spins."]}, "run_times": {"relaxation_and_ground_state": ["The learned potential PET-MAD, first guess at the structure, which DFT may not use (16 atoms): 13 s on 4 vCPUs (AMD EPYC).", "r²SCAN single point, 2 runs (16 atoms): 16 s (96 k-points, light settings) and 24 s (32 k-points, spin-polarised) on 4 vCPUs (AMD EPYC).", "r²SCAN single point, 2 runs (16 atoms): 11 s (96 k-points, spin-polarised, light settings) and 15 s (216 k-points) on 16 vCPUs (AMD EPYC).", "r²SCAN relaxation (16 atoms, 96 k-points, 6 steps): 19 s on 16 vCPUs (AMD EPYC).", "r²SCAN single point with band energies (16 atoms, 108 k-points, bands at 109 k-points): 22 s on 16 vCPUs (AMD EPYC).", "Together these used 21 vCPU-minutes."]}}